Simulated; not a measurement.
{"formula": "PdSb2O6", "space_group": "P-31m", "property": "magnetic ordering temperature, exchange couplings and magnons", "method": {"name": "r²SCAN linear response, with a classical Monte Carlo", "program": "The DFT code and UppASD 6.0.2", "known_error": "On insulators it came within a fifth of the measured ordering temperature for 10 of 16 in our first test, but within a quarter for only 3 of 11 in a second, where it gave 0.5 to 5 times the measured one."}, "notes": ["These values belong to the calculated collinear order, which may well not be the real one, and another order would have others.", "The spins are turned slightly, with all the electrons free to relax, and the energy is mapped on E = −Σ J e·e over pairs of unit vectors, so a positive J favours parallel spins.", "The response is on a k-mesh of 96 points, with 192 empty bands and a smearing of 0.05 eV.", "The model leaves out anisotropy, which can hold a collinear order against a small gain.", "The Curie–Weiss temperature is much rougher than an ordering temperature, and can have the wrong sign where couplings compete.", "A coupling's neighbours are the number of such pairs that an atom of its first site has, on average.", "With the same couplings, quantum spins S would have mean-field and Curie–Weiss temperatures (S + 1)/S times as large as these classical ones.", "The values leave out spin–orbit coupling.", "The remaining notes are on the crystal's structure and ground state.", "r²SCAN can choose the wrong magnetic order, or give one to a crystal that really has none."], "caution": "Some of these results are doubtful; see the notes after them.", "values": {"neel_temperature_K": null, "mean_field_temperature_K": null, "curie_weiss_temperature_K": -127, "model_keeps_the_order": false, "magnon_bandwidth_meV": null, "mean_spins_with_what_they_induce_μB": {"Pd": 1.93}, "chief_couplings": [{"pair": "Pd–Pd", "distance_Å": 4.63, "neighbours": 2, "spins": "opposed", "J_meV": 0.34}, {"pair": "Pd–Pd", "distance_Å": 5.25, "neighbours": 6, "spins": "parallel", "J_meV": 0.09}, {"pair": "Pd–Pd", "distance_Å": 7.0, "neighbours": 6, "spins": "opposed", "J_meV": -5.65}, {"pair": "Pd–Pd", "distance_Å": 7.0, "neighbours": 6, "spins": "opposed", "J_meV": 0.05}]}, "structure": {"cell": {"a": 5.254, "c": 4.631}, "sites": [["Pd", "1a", 0, 0, 0], ["Sb", "2d", "1/3", "2/3", 0.5], ["O", "6k", 0.3616, 0, 0.2691]], "relaxed_in": "r²SCAN", "starting_structure": "a calculated one, made by putting other elements into a structure from the Materials Project or the Crystallography Open Database and relaxing it with the learned potential PET-OMat"}, "ground_state": {"method": "r²SCAN", "program": "dft", "energy_above_hull_meV_per_atom": 15, "magnetic_order": "antiferromagnetic"}, "notes_on_the_results": {"notes": ["In this calculation it is an insulator.", "All of one atom's couplings add up to: Pd +32.8 meV. In such a sum each counts as positive where it favours this order. The model fades them out between 7 and 14 Å, and each sum is of the faded ones, though the chief couplings are given whole. In the model, parallel spins lie 33 meV per spin above this order, with the structure held.", "Cooled in UppASD, the model ends in a spiral or canted state, 0.36 meV per spin below this order. That gain is 2.1% of the cooled state's energy. In that state the Pd–Pd pairs at 4.63 Å that are opposed in this order have a mean cosine of +0.50, and the Pd–Pd pairs at 7.00 Å that are opposed in this order have a mean cosine of −0.25.", "In a classical Monte Carlo (UppASD) the cooled state orders at 95 K, against 130 K in mean field. Since that state isn't the collinear order that was calculated, neither of its temperatures is given as a value.", "In our tests this response put near neighbours' couplings up to about 4 meV too far in favour of the order that it started from. With couplings as weak as these, that can decide whether the order is stable, and raise its temperature and its magnons' energies and speeds.", "The remaining notes are on the crystal's structure and ground state.", "The crystal lies 15 meV per atom above another structure of this formula, one built by analogy with a form of NiSb₂O₆, in space group P4_2/mnm.", "Without a U, the gap in r²SCAN of a compound with moments on an open d shell can be several times too narrow."]}, "run_times": {"this_property": ["r²SCAN single point (18 atoms, 75 k-points, spin-polarised, light settings): 12 s on 4 vCPUs (AMD EPYC).", "r²SCAN single point with exchange couplings (18 atoms, 96 k-points, spin-polarised): 1.7 min on 16 vCPUs (AMD EPYC).", "UppASD, classical Heisenberg Monte Carlo temperature scan with the model's ground state (2 spins and 96 couplings per cell, supercells of some thousands of spins): 31 s on 16 vCPUs (AMD EPYC).", "Together these used 36 vCPU-minutes."]}}